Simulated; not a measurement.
{"formula": "Eu5Si3", "space_group": "I4/mcm", "property": "magnetic moments under pressure", "method": {"name": "r²SCAN, from cells of slightly less and more volume with the shape and atoms relaxed, at 0 K", "program": "dft", "known_error": "In our tests of r²SCAN on three strongly magnetic metals, the net moment's fall with pressure was within 12% of the measured one in two of them, but three times too small in YFe₂, and in 29 crystals whose d ln m/d ln V was 1 or more, another meta-GGA found no magnetic order in half, and typically differed by a factor of two in the rest."}, "notes": ["The remaining notes are on the crystal's structure and ground state.", "r²SCAN puts Eu's filled 4f levels too high, which narrows the gap of a compound of divalent Eu or closes it, and its volume can be 5% too small.", "r²SCAN can choose the wrong magnetic order in a metal."], "structure": {"cell": {"a": 7.813, "c": 14.786}, "sites": [["Eu", "4c", 0, 0, 0], ["Eu", "16l", 0.1772, 0.6772, 0.1461], ["Si", "4a", 0, 0, 0.25], ["Si", "8h", 0.3906, 0.8906, 0]], "relaxed_in": "r²SCAN", "starting_structure": "a calculated one from the Materials Project"}, "values": {"log_moment_slope_with_log_volume": 0.0, "hydrostatic_bulk_modulus_GPa": 38.6}, "ground_state": {"method": "r²SCAN", "program": "dft", "energy_above_hull_meV_per_atom": 0, "magnetic_order": "ferromagnetic"}, "notes_on_the_results": {"notes": ["With 2% less and more volume (steps of 0.02 in ln V), and the shape and atoms relaxed, in the same magnetic order, the pressure changes by +0.80 and −0.74 GPa, which is a bulk modulus of 38.6 GPa. Each 1% of volume changes a by 0.25% and c by 0.51%.", "The integral of the spin density's size, which is 4.53 μB per atom, changes by 0.00% when squeezed and by 0.00% when stretched, so d ln m/d ln V is 0.00. The net moment changes by +0.007 and −0.006 μB per formula unit."]}, "run_times": {"this_property": ["r²SCAN relaxation in a fixed cell, 5 runs (16 atoms, 200 k-points, spin-polarised): from 29 s (1 step) to 55 s (4 steps) on 16 vCPUs, summing to 3.4 min."]}}